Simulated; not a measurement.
{"formula": "BiZnO3", "space_group": "R3", "property": "spin–orbit splittings at the band edges", "method": {"name": "r²SCAN with spin–orbit coupling", "program": "dft", "known_error": "In our tests on 11 semiconductors with no atom heavier than tellurium, r²SCAN's split-off energies were typically 5% under the measured ones (in Carrier and Wei, arXiv:cond-mat/0403409), while its gaps are usually too narrow, and its spin splittings have had only one test against measurement (Sakano et al., arXiv:1205.3005)."}, "notes": ["The bands, and so the gap, were made self-consistent with spin–orbit coupling, with no atom moved.", "Coordinates of k are in the reciprocal axes of the conventional cell.", "The remaining notes are on the crystal's structure and ground state.", "The gap of an oxide of Zn, Cd, In or tetravalent Sn in r²SCAN is often half the real one."], "caution": "Some of these results are doubtful; see the notes after them.", "values": {"r²SCAN_gap_without_the_coupling_eV": 0.82, "r²SCAN_gap_with_the_coupling_eV": 0.81, "valence_top_at": "near k = (0.25, −0.21, 1.46)", "conduction_bottom_at": "Γ", "valence_spin_splitting_meV": 2, "conduction_spin_splitting_meV": 0, "conduction_spin_splitting_coefficient_α_eV_Å": 0.07}, "structure": {"cell": {"a": 5.568, "c": 14.167}, "sites": [["Bi", "3a", 0, 0, 0], ["Bi", "3a", 0, 0, 0.2759], ["Zn", "3a", 0, 0, 0.4895], ["Zn", "3a", 0, 0, 0.771], ["O", "9b", 0.0138, 0.3126, 0.8756], ["O", "9b", 0.0292, 0.6181, 0.0458]], "relaxed_in": "r²SCAN", "starting_structure": "a calculated one from the Alexandria database"}, "ground_state": {"method": "r²SCAN", "program": "dft", "energy_above_hull_meV_per_atom": 116, "magnetic_order": "none"}, "notes_on_the_results": {"notes": ["r²SCAN's gap with the coupling, 0.81 eV, is well under HSE06's with spin–orbit coupling, 1.47, which can make the spin splittings many times too large.", "Without the coupling, neither edge is a threefold level that lies clear of the other bands, so no split-off energy is given.", "Spins at the valence edge: the band's two branches lie 1.6 meV apart. The edge is a valley away from the k-points at which time reversal makes them meet, so it has no linear coefficient.", "Spins at the conduction edge: the band's two branches lie within 1 meV of each other. Near Γ they part by 2αk, with a linear coefficient α of 0.07 eV Å across [0 0 1] and next to nothing along it. The spins circle round the point at right angles to k, in Rashba's pattern. Their component along any one axis makes up at most 50% of their squared length, with each direction of k weighted by its splitting squared. By the same measure, Rashba's pattern makes up 88%.", "The remaining notes are on the crystal's structure and ground state.", "Another structure of this formula, one from the Materials Project in space group P2_1/c, lies 21 meV per atom below the crystal."]}, "run_times": {"this_property": ["r²SCAN+SOC single point with band energies (10 atoms, 5×5×5 k-mesh, with a search for the band edges over many further k-points): 14 s on 16 vCPUs (AMD EPYC)."]}}